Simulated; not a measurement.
{"formula": "CaRuZn", "space_group": "Imma", "property": "surface energy and work function", "of": {"face": "(1 0 1)", "termination": "half a plane of Ru, with Ca at 0.50 Å beneath it as cut"}, "method": {"name": "r²SCAN on a slab", "program": "dft"}, "notes": ["The cut leaves half of one plane on each side, and a face that ends in a whole plane can have very different values.", "The cut breaks 19.8 Ca–Ru (3.10 to 3.18 Å), 15.9 Ca–Zn (3.05 Å), 11.9 Ca–Ca (3.26 to 3.29 Å), 7.9 Ru–Zn (2.68 Å) and 4.0 Ru–Ru (2.58 Å) bonds per nm², for the two new faces together.", "The slab is bare and stoichiometric. A learned potential (PET-OMat) chose its cut and starting positions, from which r²SCAN relaxed it."], "caution": "Some of these results are doubtful; see the notes after them.", "values": {"surface_energy_J_per_m2": null, "work_function_eV": null}, "structure": {"cell": {"a": 5.154, "b": 5.453, "c": 7.675}, "sites": [["Ca", "4e", 0, 0.25, 0.617], ["Ru", "4c", 0.25, 0.25, 0.25], ["Zn", "4a", 0, 0, 0]], "relaxed_in": "r²SCAN", "starting_structure": "a calculated one from the Alexandria database", "slab": {"atoms": 48, "thickness_A": 17.1, "surface_cell": {"a": 5.45, "b": 9.24, "gamma": 90.0}}}, "ground_state": {"method": "r²SCAN", "program": "dft", "energy_above_hull_meV_per_atom": 0, "magnetic_order": "none"}, "notes_on_the_results": {"notes": ["More than 3.5 Å below the face, neighbouring atoms move 0.6 Å against each other as the slab relaxes, so it may no longer be a piece of this crystal. So its figures are unreliable, and none is given as a value."], "on_the_method": {"known_error": "None applies, since it gives no value."}}, "run_times": {"this_property": ["The learned potential PET-OMat, first guess at the structure, which DFT may not use (6 atoms): 7 s on 4 vCPUs (AMD EPYC).", "The learned potential PET-OMat, screening and relaxations of candidate slabs, 3 runs (at most 112 atoms): from 32 s (1 face) to 3.7 min (12 faces) on 16 vCPUs (Intel Xeon), summing to 4.8 min.", "r²SCAN relaxation in a fixed cell, 6 runs (cell with vacuum): from 25 s (18 atoms, 49 k-points, 5 steps) to 81 s (48 atoms, 28 k-points, 7 steps) on 16 vCPUs, summing to 4.9 min.", "r²SCAN single point, 11 runs: from 15 s (6 atoms, 1,936 k-points) to 79 s (48 atoms, 60 k-points, cell with vacuum) on 16 vCPUs, summing to 8.1 min.", "r²SCAN single point (6 atoms, 1,815 k-points): 50 s on 4 vCPUs (AMD EPYC).", "Together these used 4.8 vCPU-hours.", "These runs were for 6 cuts of its faces together."]}}